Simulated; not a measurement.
{"formula": "C4H12CuN2O6", "space_group": "C2/c", "property": "electric field gradients and quadrupole couplings", "method": {"name": "r²SCAN+rVV10", "program": "dft", "known_error": "In our tests on 74 crystals, none a known magnet or with a U, 83 quadrupole couplings lay typically 10% from the measured ones, but small ones can be far off, and in four salts with nearly degenerate d orbitals Fe's Mössbauer splittings were mostly 1.6 to 3 times too large."}, "notes": ["The gradients are for atoms at rest. Vzz is the tensor's principal value of largest size. A coupling is the size of eQVzz/h, for the isotope's tabulated quadrupole moment Q (Stone, IAEA, INDC(NDS)-0833, 2021). A site's number counts its element's sites in the structure's order.", "The gradients are those of the magnetic state, whose order, uneven filling of the orbitals or slight distortion can give a site a gradient or an asymmetry that the structure's symmetry forbids. Where it makes a site's atoms differ, the largest is given. An NQR line leaves out the hyperfine field of that order, which would split it.", "Our tests had no ²H, and no ¹⁴N in a molecule. Where water or a CH₃, NH₃ or NH₄ group turns, a measured coupling is an average, and can be far smaller.", "The remaining notes are on the crystal's structure and ground state.", "r²SCAN binds monovalent Cu in oxides too weakly against divalent Cu and the metal, by about 0.1 eV for each Cu atom in our test against measurement. So it makes Cu₂O unstable against CuO and Cu, though the real one is stable.", "Without a U, the gap in r²SCAN+rVV10 of a compound with moments on an open d shell can be several times too narrow.", "r²SCAN+rVV10 can choose the wrong magnetic order, or give one to a crystal that really has none."], "caution": "Some of these results are doubtful; see the notes after them.", "structure": {"cell": {"a": 13.846, "b": 5.43, "c": 11.295, "beta": 111.67}, "sites": [["N", "8f", 0.1243, 0.0823, 0.8854], ["H", "8f", 0.0409, 0.2875, 0.1381], ["H", "8f", 0.0581, 0.1404, 0.8967], ["H", "8f", 0.1157, 0.114, 0.7931], ["H", "8f", 0.1503, 0.0152, 0.1363], ["H", "8f", 0.1335, 0.1018, 0.4044], ["H", "8f", 0.1409, 0.4249, 0.2688], ["Cu", "4c", 0.25, 0.25, 0], ["C", "8f", 0.1212, 0.3549, 0.1719], ["C", "8f", 0.1227, 0.4274, 0.5882], ["O", "8f", 0.0774, 0.2346, 0.6029], ["O", "8f", 0.1657, 0.4458, 0.5077], ["O", "8f", 0.191, 0.1663, 0.1702]], "relaxed_in": "r²SCAN+rVV10", "starting_structure": "a measured one from the Crystallography Open Database"}, "values": {"sites": {"N": {"Vzz_1e21_V_per_m2": -4.49, "asymmetry": 0.12, "isotope": "14N", "quadrupole_coupling_size_MHz": 2.22, "highest_NQR_line_MHz": 1.73}, "H1": {"Vzz_1e21_V_per_m2": 2.64, "asymmetry": 0.09, "isotope": "2H", "quadrupole_coupling_size_MHz": 0.182, "highest_NQR_line_MHz": 0.141}, "H2": {"Vzz_1e21_V_per_m2": 3.19, "asymmetry": 0.07, "isotope": "2H", "quadrupole_coupling_size_MHz": 0.22, "highest_NQR_line_MHz": 0.169}, "H3": {"Vzz_1e21_V_per_m2": 3.36, "asymmetry": 0.07, "isotope": "2H", "quadrupole_coupling_size_MHz": 0.232, "highest_NQR_line_MHz": 0.178}, "H4": {"Vzz_1e21_V_per_m2": 2.99, "asymmetry": 0.17, "isotope": "2H", "quadrupole_coupling_size_MHz": 0.207, "highest_NQR_line_MHz": 0.164}, "H5": {"Vzz_1e21_V_per_m2": 3.3, "asymmetry": 0.07, "isotope": "2H", "quadrupole_coupling_size_MHz": 0.228, "highest_NQR_line_MHz": 0.175}, "H6": {"Vzz_1e21_V_per_m2": 2.65, "asymmetry": 0.09, "isotope": "2H", "quadrupole_coupling_size_MHz": 0.183, "highest_NQR_line_MHz": 0.141}, "Cu": {"Vzz_1e21_V_per_m2": -12.0, "asymmetry": 0.06, "Vzz_axis": "at 89° to its shortest bond (to N)", "isotope": "63Cu", "quadrupole_coupling_size_MHz": 63.7, "highest_NQR_line_MHz": 31.9}, "C1": {"Vzz_1e21_V_per_m2": 3.5, "asymmetry": 0.27}, "C2": {"Vzz_1e21_V_per_m2": 4.16, "asymmetry": 0.43}, "O1": {"Vzz_1e21_V_per_m2": -12.6, "asymmetry": 0.63, "isotope": "17O", "quadrupole_coupling_size_MHz": 7.83, "highest_NQR_line_MHz": 2.2}, "O2": {"Vzz_1e21_V_per_m2": -9.69, "asymmetry": 0.91, "isotope": "17O", "quadrupole_coupling_size_MHz": 6.0, "highest_NQR_line_MHz": 1.61}, "O3": {"Vzz_1e21_V_per_m2": 15.6, "asymmetry": 0.9, "isotope": "17O", "quadrupole_coupling_size_MHz": 9.69, "highest_NQR_line_MHz": 2.61}}}, "ground_state": {"method": "r²SCAN+rVV10", "program": "dft", "energy_above_hull_meV_per_atom": 125, "magnetic_order": "antiferromagnetic"}, "notes_on_the_results": {"notes": ["Among the atoms of Cu, Vzz lies along 2 different directions.", "By Löwdin's projections, Cu's d orbitals hold 9.32 electrons, and dxy + dx²−y² − (dxz + dyz)/2 − dz² is −0.59, with z along the axis of Vzz. These counts move charge from anions to cations, so they compare only between sites with like neighbours, and to about 0.03 electron. A positive imbalance makes Vzz more positive, but uneven p orbitals, which aren't counted, often outweigh it.", "Where the asymmetry is near 1, Vzz's sign and axis say little.", "The remaining notes are on the crystal's structure and ground state.", "Its volume ends 7% smaller than in the measured structure from which it began. The calculation leaves out thermal and zero-point expansion."]}, "run_times": {"this_property": ["r²SCAN+rVV10 single point with electric field gradients (100 atoms, 60 k-points, spin-polarised): 2.3 min on 16 vCPUs (AMD EPYC).", "r²SCAN+rVV10 single point (100 atoms, 60 k-points, spin-polarised): 2.9 min on 16 vCPUs (AMD EPYC).", "Together these used 84 vCPU-minutes."]}}